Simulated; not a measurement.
{"formula": "Tl2RhS3", "space_group": "P2_1/m", "property": "band gap", "method": {"name": "HSE06, without phonons or spin–orbit coupling, but for the values that name the coupling", "program": "dft", "known_error": "In our tests HSE06 closed several narrow gaps, of up to 0.3 eV, and an optical one of 0.75 eV. A zero can also be false where the real crystal has a lower symmetry."}, "notes": ["The calculation keeps the crystal's symmetry, so it could miss a gap that needs orbitals or charges to order, or atoms to pair."], "values": {"band_gap_eV": 0.0, "band_gap_with_spin_orbit_eV": 0.0}, "structure": {"cell": {"a": 7.211, "b": 3.725, "c": 9.863, "beta": 94.65}, "sites": [["Tl", "2e", 0.0793, 0.25, 0.1574], ["Tl", "2e", 0.7487, 0.25, 0.4976], ["Rh", "2e", 0.4225, 0.25, 0.848], ["S", "2e", 0.1351, 0.25, 0.7032], ["S", "2e", 0.4569, 0.25, 0.2739], ["S", "2e", 0.674, 0.25, 0.0188]], "relaxed_in": "r²SCAN", "starting_structure": "a calculated one from the Open Quantum Materials Database"}, "ground_state": {"method": "r²SCAN", "program": "dft", "energy_above_hull_meV_per_atom": 61, "band_gap_eV": 0.0, "band_gap_with_spin_orbit_eV": 0.0, "magnetic_order": "none"}, "notes_on_the_results": {"notes": ["When HSE06 is made self-consistent with spin–orbit coupling, there is still no gap."]}, "run_times": {"this_property": ["HSE06 single point with band energies (12 atoms, 72 k-points, bands at 9 k-points): 44 s on 16 vCPUs (Intel Xeon).", "HSE06 single point (12 atoms, 72 k-points): 34 s on 16 vCPUs (Intel Xeon).", "r²SCAN+SOC single point with band energies (12 atoms, 120 k-points, with a search for the band edges over many further k-points): 35 s on 16 vCPUs (Intel Xeon).", "HSE06+SOC single point with band energies (12 atoms, 72 k-points, bands at 3 k-points): 2.6 min on 32 vCPUs (Intel Xeon).", "Together these used 1.9 vCPU-hours."]}}